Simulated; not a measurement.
{"formula": "V6GaSb", "space_group": "Pm-3", "property": "magnetic moments under pressure", "method": {"name": "r²SCAN, from cells of slightly less and more volume with the shape and atoms relaxed, at 0 K", "program": "dft", "known_error": "In our tests of r²SCAN on three strongly magnetic metals, the net moment's fall with pressure was within 12% of the measured one in two of them, but three times too small in YFe₂, and in 29 crystals whose d ln m/d ln V was 1 or more, another meta-GGA found no magnetic order in half, and typically differed by a factor of two in the rest."}, "notes": ["The values leave out spin–orbit coupling.", "The remaining notes are on the crystal's structure and ground state.", "r²SCAN can give a metal moments that are too large, or that the real one lacks, and can choose the wrong order."], "caution": "Some of these results are doubtful; see the notes after them.", "structure": {"cell": {"a": 4.845}, "sites": [["V", "6f", 0.2419, 0, 0.5], ["Ga", "1a", 0, 0, 0], ["Sb", "1b", 0.5, 0.5, 0.5]], "relaxed_in": "r²SCAN", "starting_structure": "a calculated one from the Materials Project"}, "values": {"log_moment_slope_with_log_volume": 7.19, "hydrostatic_bulk_modulus_GPa": 164}, "ground_state": {"method": "r²SCAN", "program": "dft", "energy_above_hull_meV_per_atom": 47, "magnetic_order": "ferrimagnetic"}, "notes_on_the_results": {"notes": ["With 2% less and more volume (steps of 0.02 in ln V), and the shape and atoms relaxed, in the same magnetic order, the pressure changes by +3.44 and −3.14 GPa, which is a bulk modulus of 164 GPa.", "The integral of the spin density's size, which is 0.32 μB per atom, changes by −15.94% when squeezed and by +12.81% when stretched, so d ln m/d ln V is 7.19. The net moment changes by +0.093 and −0.082 μB per formula unit.", "Its elastic constants didn't settle whether the structure is mechanically stable, and these results are for it with its symmetry kept.", "The remaining notes are on the crystal's structure and ground state.", "In its magnetic order, a distortion strains the crystal by up to 0.5% and shifts atoms by up to 0.02 Å, which is averaged out in the structure that is given."]}, "run_times": {"this_property": ["r²SCAN relaxation in a fixed cell, 10 runs (16 atoms, 350 k-points, spin-polarised): from 43 s (3 steps) to 2.0 min (5 steps) on 16 vCPUs (AMD EPYC), summing to 15 min."]}}